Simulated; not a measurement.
{"formula": "Tl2Ag2NpS4", "space_group": "C2/m", "property": "orbital make-up of the electronic states", "method": {"name": "r²SCAN, with Löwdin's projections of the states", "program": "our DFT code", "known_error": "In our tests on 61 crystals, our DFT code and VASP agreed within 0.05 eV on a centre and 1 point on a share nine times in ten, but another choice of orbitals often changes a share by 10 to 60% of itself, and typically moves a centre by 0.1 eV, or by 0.3 for an early metal's d and 0.7 for a metal's p."}, "notes": ["Our DFT code projects the states on free atoms' orbitals, made orthogonal by Löwdin's method, and our own script averages over energy, so counts and shares are approximate.", "A shell's centre is the mean energy of the middle 80% of its filled states, over all its element's atoms, and its marks are the means around their 10% and 90% points. Its count includes its share of the bonds, so a formally empty shell has one too.", "Energies are from the valence-band top, and states are counted down to −12 eV, or −17 for Tl 6s, Tl 6p, Np 6d and S 3p. A shell may have gaps between its marks, so its centre is a mean and needn't be a level. Weight in a distant band can pull a mark far out, and the centre too.", "In reality the 5f states of Np are much changed by spin–orbit coupling and by correlation, which are left out, so their figures are only a rough guide.", "The shares of the highest filled and the lowest empty state are means over any states that are degenerate with them. Those within 0.3 eV can differ, since a flatter band nearby can outweigh that state.", "The rest of the states lies in shells that aren't named, such as most elements' outer s, or in no orbital, as between the atoms. Most metals' empty p shells aren't projected on, so their neighbours' counts and shares take in part of that weight.", "The d shell of Np is wide enough to take in part of the neighbours' states, so its weight in the filled states can be too high.", "These states are calculated without spin–orbit coupling, which would split Tl 6p.", "The remaining notes are on the crystal's structure and ground state.", "A partly filled 5f shell has several states in r²SCAN, and a calculation can end in one that is up to 0.1 eV per atom above the lowest, with another gap and another ranking of the magnetic orders.", "The ground state's moments on neptunium are the spins alone, without the orbital moments that spin–orbit coupling brings. The real moments on neptunium, and their order, may be quite different, or they may vanish.", "r²SCAN puts the filled 5f levels of neptunium too high and the empty ones too low, so the real gap may be much wider than r²SCAN's.", "With spin–orbit coupling a gap in r²SCAN is usually too narrow, so it needn't be nearer the real one than the gap without.", "r²SCAN can choose the wrong magnetic order, or give one to a crystal that really has none."], "structure": {"cell": {"a": 15.039, "b": 4.112, "c": 7.675, "beta": 111.72}, "sites": [["Tl", "4i", 0.1391, 0, 0.5671], ["Ag", "4i", 0.3207, 0, 0.0262], ["Np", "2a", 0, 0, 0], ["S", "4i", 0.1931, 0, 0.1921], ["S", "4i", 0.4941, 0, 0.2337]], "relaxed_in": "r²SCAN", "starting_structure": "a calculated one from the Alexandria database"}, "values": {"filled_shells": {"Tl 6s": {"electrons_per_atom": 1.9, "centre_eV": -4.66, "lower_mark_eV": -6.1, "upper_mark_eV": -1.5}, "Tl 6p": {"electrons_per_atom": 0.9, "centre_eV": null, "lower_mark_eV": null, "upper_mark_eV": -1.1}, "Ag 4d": {"electrons_per_atom": 9.7, "centre_eV": -3.85, "lower_mark_eV": -4.9, "upper_mark_eV": -1.8}, "Np 6d": {"electrons_per_atom": 2.3, "centre_eV": null, "lower_mark_eV": null, "upper_mark_eV": -1.5}, "Np 5f": {"electrons_per_atom": 4.0, "centre_eV": -0.95, "lower_mark_eV": -2.1, "upper_mark_eV": -0.4}, "S 3p": {"electrons_per_atom": 4.6, "centre_eV": -2.53, "lower_mark_eV": -4.9, "upper_mark_eV": -0.8}}, "shares_within_0.3_eV_of_the_valence_band_top_percent": {"S 3p": 52, "Np 5f": 29, "Ag 4d": 15, "Tl 6p": 1, "Np 6d": 1, "Tl 6s": 1, "the rest": 2}, "shares_within_0.3_eV_of_the_conduction_band_bottom_percent": {"Np 5f": 81, "S 3p": 8, "Tl 6p": 4, "Np 6d": 3, "Ag 4d": 1, "the rest": 3}, "shares_of_the_highest_filled_state_percent": {"S 3p": 60, "Np 5f": 24, "Ag 4d": 15, "the rest": 1}, "shares_of_the_lowest_empty_state_percent": {"Np 5f": 85, "S 3p": 6, "Tl 6p": 5, "Ag 4d": 1, "the rest": 2}, "other_spins_edge_below_the_valence_band_top_eV": 0.26, "other_spins_edge_above_the_conduction_band_bottom_eV": 0.68, "top_and_bottom_have_opposite_spins": false}, "ground_state": {"method": "r²SCAN", "program": "our DFT code", "energy_above_hull_meV_per_atom": 3, "magnetic_order": "ferromagnetic"}, "notes_on_the_results": {"notes": ["Part of Tl 6p lies far down, among the s bands, which pull its lower mark down to −12.4 eV, and can pull its centre too, which comes out at −4.25 eV, so neither is given as a value.", "Part of Np 6d lies far down, among the s bands, which pull its lower mark down to −12.5 eV, and can pull its centre too, which comes out at −4.51 eV, so neither is given as a value."]}, "run_times": {"this_property": ["Our DFT code, r²SCAN single point with density of states (9 atoms, 256 k-points, 1,568-point k-mesh for the density of states, spin-polarised): 2.3 min on 16 vCPUs (Intel Xeon)."]}}